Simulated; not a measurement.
{"material": "Cu(111) on B₂O₃(01−11) (trigonal boria structure)", "family": "metal films on oxides and halides", "design": {"metal": "Cu(111)", "substrate": "B2O3(01-11)"}, "interface": "Cu(111) on B₂O₃(01−11) (trigonal boria structure)", "metal_structure": "fcc", "model": "A clean film on a clean face, at 0 K. It is strained to a common cell with at least six of its atoms to a layer, and never to a smaller one or a multiple of that, even where the two lattices match, so it usually meets the face at many different sites. The work of adhesion is the work to part them, or twice the metal's surface energy if that is less. The contact angle follows from it by the Young–Dupré equation.", "method": "r²SCAN+rVV10 with PAW at 450 eV, in the DFT code. The learned potential PET-MAD searched for the face's reconstruction and the film's placing, and DFT relaxed the lowest that it found, with the ceramic's lower half held and the film's outer layers rigid. There is no dipole correction. Each material's crystal and surface energy, and an insulator's band edges, were calculated once beforehand, and aren't among this design's timed runs.", "check_against_measurements": {"summary": "The work of adhesion was compared with published wetting, mostly read at second hand (Harding 1970, Ogino 1973, Li 1992, Gladkikh 2015, and others). Nearly all is of liquid drops, whose works were divided by 0.78, the median ratio of the liquids' measured tensions to the calculated surface energies. On 46 pairs, changes were 0.73 J/m² off, against 0.84 for predicting none, but changes of substrate alone were no better than predicting none, and Fe, Co and Ni on silica came out about 1 J/m² too low. So the least change is supported only for a change of metal. A single contact angle, fitted to all pairs, does better, at 0.60. Pairs that reacted in the laboratory were left out, though some are allowed here, such as Ti on MgO. The angle was not scored, and the height and the barrier are unchecked. Three pairs that were found later, on Y₂O₃ and BaTiO₃, were missed by 0.4 to 0.6 J/m², and leave those figures nearly as they are. Only 16 of the listed crystals were compared, so the rest are unchecked, as are films of Sb, Bi and compounds.", "properties": {"work of adhesion": {"bar": "missed, with an error in a change of 0.73 J/m² where at most 0.45 was allowed, and 73% of signs right where 80% were needed", "least_change_taken_as_resolved": "0.8 J/m²"}}, "failed": {"a work of adhesion's change between two substrates": "an error in a change of 0.68 J/m², against a bar of 0.45 and 0.60 for predicting no change"}}, "work_of_adhesion_J_per_m2": 0.37, "work_to_part_J_per_m2": 0.37, "work_to_part_before_sides_relax_J_per_m2": 0.4, "work_to_part_by_PET_MAD_J_per_m2": 0.21, "contact_angle_degrees": 143, "metal_surface_energy_J_per_m2": 1.85, "ceramic_surface_energy_mean_of_both_faces_J_per_m2": 0.57, "first_layer_above_highest_ceramic_atom_angstrom": 2.36, "first_layer_to_nearest_ceramic_atom": {"Cu–O": {"least_angstrom": 2.31, "mean_angstrom": 3.14}, "Cu–B": {"least_angstrom": 3.03, "mean_angstrom": 3.42}}, "in_the_top_angstrom_of_a_cell_of_the_bare_face": "4 O and 3 B", "area_angstrom2": 39.1, "film_principal_strains": [0.0251, -0.0086], "angle_as_laid_between_film_shortest_in_plane_bond_and_face_shortest_repeat_degrees": 30.8, "k_mesh": [6, 3, 1], "electron_barrier_with_HSE06_edges_eV": 3.01, "ceramic_HSE06_gap_on_its_mesh_eV": 8.53, "barrier_range_over_the_middle_atoms_eV": 0.3, "barrier_definition": "The bulk's HSE06 conduction edge, lined up on the electrostatic potential at the slab's middle atoms, less the slab's r²SCAN+rVV10 Fermi level. The range is the span of those atoms' line-ups. That span is between single sites of a thin, relaxed slab, and isn't the mean's error. In 173 test designs the innermost atoms alone moved the mean by at most about 0.25 eV.", "bulk_HSE06_and_r2SCAN_edges_seconds_on_16_CPUs": 144, "crystals": ["B₂O₃ is indexed in P3121, with a = 4.324 Å, c = 8.221 Å, as DFT relaxed it. It started from the Crystallography Open Database's entry 1510796, which PET-MAD relaxed first."], "structure_relaxed_by_PET_MAD": {"cell_angstrom": [[4.324, 0.0, 0.0], [-2.162, 9.034, 0.0], [0.0, 0.0, 28.733]], "elements": ["O", "B", "O", "O", "B", "O", "B", "O", "B", "O", "B", "O", "O", "B", "O", "O", "B", "O", "O", "B", "O", "B", "O", "B", "O", "B", "O", "O", "B", "O", "O", "B", "O", "O", "B", "O", "B", "O", "B", "O", "B", "O", "O", "B", "O", "Cu", "Cu", "Cu", "Cu", "Cu", "Cu", "Cu", "Cu", "Cu", "Cu", "Cu", "Cu", "Cu", "Cu", "Cu", "Cu", "Cu", "Cu", "Cu", "Cu", "Cu", "Cu", "Cu", "Cu", "Cu", "Cu", "Cu", "Cu"], "positions_angstrom": [[1.772, 1.654, 5.5], [2.353, 0.506, 5.929], [-0.458, 8.329, 5.776], [0.318, 3.383, 6.043], [1.212, 2.461, 6.46], [2.79, 4.724, 6.381], [-0.169, 4.572, 6.436], [3.462, 0.568, 6.755], [2.002, 5.764, 6.763], [0.629, 5.652, 6.752], [-0.722, 7.736, 6.985], [2.503, 6.954, 7.182], [1.518, 2.213, 7.79], [3.154, 0.044, 7.98], [-0.051, 8.184, 8.108], [-0.143, 3.432, 8.932], [0.929, 2.578, 8.971], [3.858, 0.453, 9.068], [2.488, 4.891, 9.532], [-0.8, 4.095, 9.93], [0.635, 6.233, 9.938], [1.998, 6.078, 9.995], [1.509, 2.162, 10.154], [-0.163, 7.299, 10.257], [-1.525, 7.134, 10.352], [3.564, 0.187, 10.382], [0.346, 8.456, 10.794], [-0.459, 3.888, 11.249], [0.967, 1.698, 11.321], [-0.086, 0.833, 11.39], [2.144, 5.182, 12.289], [3.187, 4.28, 12.341], [1.567, 2.066, 12.519], [0.378, 6.362, 13.304], [1.497, 5.604, 13.425], [-1.502, 7.679, 13.65], [-0.127, 7.57, 13.656], [-0.79, 3.721, 13.556], [2.022, 8.761, 13.928], [0.657, 8.638, 13.965], [1.268, 1.81, 13.824], [0.349, 0.937, 14.294], [1.804, 4.967, 14.624], [2.477, 3.767, 14.423], [1.875, 2.594, 14.814], [6.145, 2.543, 17.043], [3.988, 1.245, 17.129], [1.816, 5.173, 17.046], [3.972, 3.865, 17.152], [1.826, 7.723, 17.135], [3.983, 6.447, 17.129], [3.991, 8.976, 17.128], [3.307, 2.553, 19.128], [5.483, 1.281, 19.126], [3.303, 5.141, 19.138], [5.49, 3.845, 19.111], [3.314, 7.721, 19.158], [5.477, 6.412, 19.139], [1.153, 9.011, 19.153], [4.806, 2.556, 21.177], [2.644, 1.265, 21.177], [4.806, 5.137, 21.177], [2.644, 3.847, 21.177], [4.806, 7.718, 21.177], [2.644, 6.428, 21.177], [2.644, 9.009, 21.177], [6.247, 2.556, 23.233], [4.085, 1.265, 23.233], [1.923, 5.137, 23.233], [4.085, 3.847, 23.233], [1.923, 7.718, 23.233], [4.085, 6.428, 23.233], [4.085, 9.009, 23.233]]}, "structure_relaxed_by_DFT": {"cell_angstrom": [[4.324, 0.0, 0.0], [-2.162, 9.034, 0.0], [0.0, 0.0, 28.733]], "elements": ["O", "B", "O", "O", "B", "O", "B", "O", "B", "O", "B", "O", "O", "B", "O", "O", "B", "O", "O", "B", "O", "B", "O", "B", "O", "B", "O", "O", "B", "O", "O", "B", "O", "O", "B", "O", "B", "O", "B", "O", "B", "O", "O", "B", "O", "Cu", "Cu", "Cu", "Cu", "Cu", "Cu", "Cu", "Cu", "Cu", "Cu", "Cu", "Cu", "Cu", "Cu", "Cu", "Cu", "Cu", "Cu", "Cu", "Cu", "Cu", "Cu", "Cu", "Cu", "Cu", "Cu", "Cu", "Cu"], "positions_angstrom": [[1.772, 1.654, 5.5], [2.353, 0.506, 5.929], [-0.458, 8.329, 5.776], [0.318, 3.383, 6.043], [1.212, 2.461, 6.46], [2.79, 4.724, 6.381], [-0.169, 4.572, 6.436], [3.462, 0.568, 6.755], [2.002, 5.764, 6.763], [0.629, 5.652, 6.752], [-0.722, 7.736, 6.985], [2.503, 6.954, 7.182], [1.518, 2.213, 7.79], [3.154, 0.044, 7.98], [-0.051, 8.184, 8.108], [-0.143, 3.432, 8.932], [0.929, 2.578, 8.971], [3.858, 0.453, 9.068], [2.488, 4.891, 9.532], [-0.8, 4.095, 9.93], [0.635, 6.233, 9.938], [1.998, 6.078, 9.995], [1.509, 2.162, 10.154], [-0.162, 7.298, 10.268], [-1.527, 7.147, 10.32], [3.556, 0.2, 10.392], [0.341, 8.46, 10.786], [-0.463, 3.877, 11.24], [0.952, 1.731, 11.333], [-0.105, 0.862, 11.385], [2.136, 5.196, 12.223], [3.174, 4.293, 12.336], [1.551, 2.106, 12.506], [0.35, 6.394, 13.19], [1.457, 5.622, 13.352], [-1.531, 7.706, 13.568], [-0.158, 7.591, 13.578], [-0.818, 3.756, 13.553], [1.993, 8.787, 13.876], [0.628, 8.655, 13.898], [1.239, 1.846, 13.823], [0.317, 0.958, 14.245], [1.73, 4.996, 14.544], [2.436, 3.811, 14.422], [1.829, 2.63, 14.794], [6.149, 2.54, 17.101], [3.988, 1.236, 17.161], [1.828, 5.158, 17.132], [3.975, 3.858, 17.177], [1.829, 7.713, 17.16], [3.986, 6.432, 17.157], [3.993, 8.97, 17.161], [3.31, 2.543, 19.16], [5.481, 1.265, 19.157], [3.309, 5.134, 19.177], [5.484, 3.835, 19.154], [3.309, 7.709, 19.185], [5.473, 6.414, 19.175], [1.151, 9.001, 19.18], [4.803, 2.553, 21.2], [2.641, 1.263, 21.2], [4.803, 5.134, 21.2], [2.641, 3.844, 21.2], [4.803, 7.716, 21.2], [2.641, 6.425, 21.2], [2.641, 9.006, 21.2], [6.244, 2.553, 23.256], [4.082, 1.263, 23.256], [1.92, 5.134, 23.256], [4.082, 3.844, 23.256], [1.92, 7.716, 23.256], [4.082, 6.425, 23.256], [4.082, 9.006, 23.256]]}, "run_times": ["search of a film's placings with PET-MAD (73 atoms): 62 s on 16 vCPUs (AMD EPYC).", "r²SCAN+rVV10 relaxation of a slab, 5 runs (28 to 73 atoms): 32 to 102 s each on 16 vCPUs (AMD EPYC).", "r²SCAN+rVV10 levels of a slab (73 atoms): 37 s on 16 vCPUs (AMD EPYC)."]}